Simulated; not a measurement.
{"formula": "Mn2CrSi", "space_group": "Fm-3m", "property": "optical response and colour of a metal", "method": {"name": "r²SCAN", "program": "dft", "known_error": "In our tests on 21 metals, its reflectance near 633 nm missed the measured one by 4 percentage points in the median, but by 19 to 28 in copper, TiN and AuAl₂, and in an earlier test by 38 in VN."}, "notes": ["The spectrum is that of independent particles, without local fields or spin–orbit coupling. The free electrons' damping isn't calculated, but taken as 0.1 eV. The transitions between bands are smeared by 0.1 eV, and their lifetimes, which would smooth peaks and dips, are left out.", "A reflectance is a flat surface's at normal incidence, and the colour is that of its mirror reflection in daylight. They and ε are means over polarisations. The film is free-standing and has that mean ε, and the sunlight is AM1.5G. The sphere is far smaller than the wavelength, and a value for a range is a mean over photon energy. The dip is the lowest clear local minimum from 390 to 750 nm, and its place is only rough.", "These are the figures of the magnetic order that is given, and can change much with that order. The plasma energy and colour can be far off if the moments are false.", "The lowest plasmon is taken as the first energy at which ε₁ rises through zero with an ε₂ under 2, or under 5 if that zero is sharp. The strongest peak of energy loss can lie far higher. Over 8 eV ε₁ often grazes zero, so the plasmon can be many eV wide, and another zero could have counted. Its energy hasn't been tested against measurement.", "The remaining notes are on the crystal's structure and ground state.", "r²SCAN puts the magnetic metals Cr, Fe and Co too low in energy beside many of their compounds, so one that has been made can seem unstable, most of all where that element is among its competing phases.", "r²SCAN can give a metal moments that are too large, or that the real one lacks, and can choose the wrong order.", "r²SCAN's large moments on Mn made several metals' volumes over 5% too large in our tests."], "structure": {"cell": {"a": 6.005}, "sites": [["Mn", "8c", 0.25, 0.25, 0.25], ["Cr", "4a", 0, 0, 0], ["Si", "4b", 0.5, 0.5, 0.5]], "relaxed_in": "r²SCAN", "starting_structure": "a calculated one from the Alexandria database"}, "values": {"unscreened_plasma_energy_of_free_electrons_eV": 3.9, "lowest_plasmon_eV": 17.36, "interband_onset_eV": null, "reflectance_percent": {"450 nm": 46, "550 nm": 45, "633 nm": 52, "650 nm": 52}, "permittivity_at_633_nm": {"ε1": 3.6, "ε2": 21}, "dip_in_reflectance": {"wavelength_nm": 520, "reflectance_percent": 43}, "interband_ε2": {"0.5 eV": 37, "0.75 eV": 16, "1 eV": 16, "1.25 eV": 16, "1.5 eV": 14, "2 eV": 19, "3 eV": 18, "5 eV": 12}, "colour_CIELAB": {"L*": 74, "a*": 6, "b*": 0, "C*": 6}, "sunlight_absorbed_by_an_opaque_piece_percent": 49, "daylight_through_a_10_nm_film_percent": 28, "absorption_of_a_small_sphere_in_water_um2_per_um3": {"400 to 700 nm": 12, "700 to 1350 nm": 6.0}, "mean_interband_ε2_from_800_to_2500_nm": 17}, "ground_state": {"method": "r²SCAN", "program": "dft", "energy_above_hull_meV_per_atom": 142, "magnetic_order": "ferrimagnetic"}, "notes_on_the_results": {"notes": ["The mean ε₁ first rises through zero at 0.98 eV, but with an ε₂ of 18 that is too damped to count as a plasmon. The lowest zero that is sharp, or has little loss, is the plasmon at 17.36 eV.", "Up to 8 eV, the mean ε₂ of the transitions between bands has local peaks of 24 at 1.8 eV, 19 at 3.2 eV, 14 at 4.6 eV and 7.8 at 7.3 eV. It is already over 1 at 0.3 eV, the lowest energy that is looked at, so no onset is given. A clear window, in which it stays under 1 just above the plasmon, is looked for only where the plasmon lies under 5 eV.", "Between 0.5 and 5 eV, a small sphere of it in water absorbs with its most prominent peak at 3.88 eV, where its cross-section for each volume is 38 μm² per μm³ and ε is −0.54 + 10i. By 5 eV that cross-section has risen further, to 46. The sphere's plasmon needs ε₁ near −3.5 and a small ε₂."]}, "run_times": {"this_property": ["r²SCAN single point with independent-particle optics (4 atoms, 16×16×16 k-mesh, 60 bands, k·p interpolation between the k-points, spin-polarised): 46 s on 4 vCPUs (AMD EPYC)."]}}